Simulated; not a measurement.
{"formula": "SrMg3(CO3)4", "space_group": "R32", "property": "Raman spectrum", "method": {"name": "harmonic modes at Γ, from force constants, Born charges and Raman tensors by perturbation theory in r²SCAN, with Placzek's formula for a powder's areas at 532 nm and 300 K, off resonance", "program": "The DFT code, with our own scripts for the modes, their symmetries and their areas", "known_error": "In our tests on 40 insulators, half of 110 measured Raman lines were met within 1.4%, and nine in ten within 7%; the line of largest area was the one that is measured strongest in 8 of 10 crystals (whose spectra we took from memory), and no efficiency was set against a measured one."}, "notes": ["Strongest means of largest area. Widths aren't calculated, and a narrow line may stand taller.", "Only a few kinds of bond are examined in naming a mode's motion, so it may also stretch others.", "Stability away from Γ wasn't calculated.", "The remaining notes are on the crystal's structure and ground state.", "The gap in r²SCAN is typically 20 to 30% too narrow, by our tests."], "values": {"lines_allowed_by_symmetry": 26, "strongest_line_cm-1": 1127, "strongest_line_percent_of_area": 40, "strongest_line_efficiency_1e-9_per_cm_per_sr": 35, "total_efficiency_1e-9_per_cm_per_sr": 86, "lines": [{"frequency_cm-1": 88, "symmetry": "E", "area_percent_of_strongest": 17, "kinetic_energy_and_motion": "Sr 50%, O 40%"}, {"frequency_cm-1": 151, "symmetry": "E", "area_percent_of_strongest": 8, "kinetic_energy_and_motion": "O 63%, Mg 21%; shifts CO₃ groups"}, {"frequency_cm-1": 163, "symmetry": "A1", "area_percent_of_strongest": "<1", "kinetic_energy_and_motion": "O 63%, Mg 21%, C 15%; shifts CO₃ groups"}, {"frequency_cm-1": 167, "symmetry": "E", "area_percent_of_strongest": "<1", "kinetic_energy_and_motion": "O 81%"}, {"frequency_cm-1": 230, "symmetry": "E", "area_percent_of_strongest": 18, "kinetic_energy_and_motion": "O 79%, Mg 17%; turns CO₃ groups"}, {"frequency_cm-1": 237, "symmetry": "E", "area_percent_of_strongest": 21, "kinetic_energy_and_motion": "O 65%, Mg 22%"}, {"frequency_cm-1": 274, "symmetry": "E", "area_percent_of_strongest": 22, "kinetic_energy_and_motion": "O 56%, Mg 41%"}, {"frequency_cm-1": 281, "symmetry": "E", "area_percent_of_strongest": 5, "kinetic_energy_and_motion": "O 70%; shifts CO₃ groups"}, {"frequency_cm-1": 296, "symmetry": "A1", "area_percent_of_strongest": "<1", "kinetic_energy_and_motion": "O 58%, Mg 42%"}, {"frequency_cm-1": 313, "symmetry": "E", "area_percent_of_strongest": 20, "kinetic_energy_and_motion": "O 73%"}, {"frequency_cm-1": 343, "symmetry": "E", "area_percent_of_strongest": "<1", "kinetic_energy_and_motion": "O 64%, Mg 32%; stretches Mg–O"}, {"frequency_cm-1": 375, "symmetry": "E", "area_percent_of_strongest": 1, "kinetic_energy_and_motion": "Mg 50%, O 43%; stretches Mg–O"}, {"frequency_cm-1": 400, "symmetry": "E", "area_percent_of_strongest": 5, "kinetic_energy_and_motion": "Mg 55%, O 41%; stretches Mg–O"}, {"frequency_cm-1": 413, "symmetry": "A1", "area_percent_of_strongest": 2, "kinetic_energy_and_motion": "O 60%, Mg 36%; stretches Mg–O"}, {"frequency_cm-1": 696, "symmetry": "E", "area_percent_of_strongest": 1, "kinetic_energy_and_motion": "O 92%; bends CO₃ groups"}, {"frequency_cm-1": 715, "symmetry": "A1", "area_percent_of_strongest": "<1", "kinetic_energy_and_motion": "O 92%; bends CO₃ groups"}, {"frequency_cm-1": 715, "symmetry": "E", "area_percent_of_strongest": 9, "kinetic_energy_and_motion": "O 91%; bends CO₃ groups"}, {"frequency_cm-1": 739, "symmetry": "E", "area_percent_of_strongest": 3, "kinetic_energy_and_motion": "O 89%; bends CO₃ groups"}, {"frequency_cm-1": 867, "symmetry": "E", "area_percent_of_strongest": 5, "kinetic_energy_and_motion": "C 77%, O 23%; bends CO₃ groups"}, {"frequency_cm-1": 1101, "symmetry": "A1", "area_percent_of_strongest": 4, "kinetic_energy_and_motion": "O 100%; stretches C–O symmetrically"}, {"frequency_cm-1": 1117, "symmetry": "E", "area_percent_of_strongest": "<1", "kinetic_energy_and_motion": "O 99%; stretches C–O symmetrically"}, {"frequency_cm-1": 1127, "symmetry": "A1", "area_percent_of_strongest": 100, "kinetic_energy_and_motion": "O 100%; stretches C–O symmetrically"}, {"frequency_cm-1": 1429, "symmetry": "E", "area_percent_of_strongest": "<1", "kinetic_energy_and_motion": "C 72%, O 28%; stretches C–O antisymmetrically"}, {"frequency_cm-1": 1448, "symmetry": "E", "area_percent_of_strongest": 6, "kinetic_energy_and_motion": "C 72%, O 27%; stretches C–O antisymmetrically"}, {"frequency_cm-1": 1459, "symmetry": "A1", "area_percent_of_strongest": "<1", "kinetic_energy_and_motion": "C 73%, O 27%; stretches C–O antisymmetrically"}, {"frequency_cm-1": 1531, "symmetry": "E", "area_percent_of_strongest": "<1", "kinetic_energy_and_motion": "C 73%, O 27%; stretches C–O antisymmetrically"}], "optical_modes_by_where_symmetry_allows_them": {"Raman": "7A1", "infrared": "12A2", "Raman and infrared": "19E"}, "mean_electronic_permittivity": 2.63}, "structure": {"cell": {"a": 9.576, "c": 7.902}, "sites": [["Sr", "3a", 0, 0, 0], ["Mg", "9d", 0.5466, 0, 0], ["C", "3b", 0, 0, 0.5], ["C", "9e", 0.4517, 0, 0.5], ["O", "9e", 0.5874, 0, 0.5], ["O", "9e", 0.8654, 0, 0.5], ["O", "18f", 0.0124, 0.2131, 0.1899]], "relaxed_in": "r²SCAN", "starting_structure": "a calculated one from the Alexandria database"}, "ground_state": {"method": "r²SCAN", "program": "dft", "energy_above_hull_meV_per_atom": 13, "magnetic_order": "none"}, "notes_on_the_results": {"notes": ["In the vibration at 1127 cm⁻¹, with the largest move of an atom taken as 0.1 Å, the first-order changes of length include +0.05 to +0.11 Å for C–O (1.27 to 1.30 Å long, and changing most at 1.30), −0.07 to −0.03 Å for Mg–O (2.02 to 2.12 Å long, and changing most at 2.02) and −0.02 Å for Sr–O (2.49 Å long).", "For the three strongest lines, the sites with at least 15% of the kinetic energy are: O3 (58%) and O1 (33%) in the A1 line at 1127 cm⁻¹; Mg (41%) and O2 (37%) in the E line at 274 cm⁻¹; O1 (33%), O3 (23%) and Mg (22%) in the E line at 237 cm⁻¹. An element's sites are numbered in the structure's order.", "Polar modes are given at their transverse frequencies, with only the Raman area that is scattered within about 15 cm⁻¹ of those. Their longitudinal and oblique waves scatter at other frequencies, up to 1627 cm⁻¹, and are left out of the lines, the total and the shares."]}, "run_times": {"this_property": ["r²SCAN DFPT Γ-point phonons, permittivity and Born charges with their ground state (20 atoms, 54 k-points, further k-points of its own for the field's response): 36 s on 16 vCPUs (AMD EPYC).", "r²SCAN DFPT Raman tensors and χ⁽²⁾ with their ground state (20 atoms, 3×3×3 k-mesh, further k-points of its own for the field's response): 28 s on 16 vCPUs (AMD EPYC).", "Together these used 17 vCPU-minutes."]}}